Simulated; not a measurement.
{"series": "A free film of tetragonal (P4₂/nmc) ZrO2 with (100) faces, 8 layers of cations thick, at its crystal's own lattice, with n × (O replaced by 2 F) on each face of the cell", "what_changes": "the number n", "about": "These values are gathered from the members' own records, and the series may have further members that aren't given here. A pair of members is compared in the methods that have both. The methods disagree on it if two put it in opposite orders, each by more than any stated margin, and it's otherwise too close to tell if one is within that margin. Signs are counted likewise. A percentage is null where the mean size is within the margin. Agreement between methods doesn't show that they're right.", "quantities": [{"quantity": "the mean surface energy of its two faces, against free HF and H2O at 0 K, in J/m²", "methods_and_checks": ["Single points, in VASP unless another code is named, on r²SCAN+rVV10 structures that the learned potential PET-MAD searched, at 0 K with static nuclei. One-shot HSE06 is HSE06's energy and levels on r²SCAN+rVV10's orbitals, without self-consistency. It hasn't been checked against measurements. A search with twice the effort, from another seed, found a lower form, by over 0.02 J/m², in 3 of 34 films with an ending or moved ions that keep their phase. The largest gain was 0.09 J/m², or 8% of their mean surface energy. The records give the forms so found, but a film with no such start may have missed as much."], "members": [{"member": "n = 1", "note": "A film that we count as having left this phase is 0.02 J/m² lower in r²SCAN+rVV10.", "r²SCAN+rVV10": 0.53, "r²SCAN": 0.309, "PBEsol": 0.303, "LDA": 0.441, "one-shot HSE06": 0.24}, {"member": "n = 2", "note": "A film that we count as having left this phase is 0.08 J/m² lower in r²SCAN+rVV10.", "r²SCAN+rVV10": -0.311, "r²SCAN": -0.503, "PBEsol": -0.409, "LDA": -0.384, "one-shot HSE06": -0.483}, {"member": "n = 3", "note": "It was cut through a plane of cations, which left at least one face grooved or stepped, with its outer plane only partly filled. Its layers here are equal groups of cations in order of their heights as cut, and one may span two planes. It lies on another cut of the crystal than the one that breaks the fewest bonds, on which it ended higher or left its phase. Like films may lie on either cut, and a difference between them can be mainly due to that.", "r²SCAN+rVV10": -1.066, "r²SCAN": -1.23, "PBEsol": -1.028, "LDA": -1.126, "one-shot HSE06": -1.115}], "agreement": {"margin": 0.02, "all methods": {"on_each_member's_sign": {"agree": 3, "disagree": 0}, "on_each_pair's_order": {"agree": 3, "disagree": 0}}, "r²SCAN against r²SCAN+rVV10": {"on_each_member's_sign": {"agree": 3, "disagree": 0}, "on_each_pair's_order": {"agree": 3, "disagree": 0}, "mean_difference": -0.192, "mean_absolute_difference_as_percent_of_the_mean_size": 30.3, "mean_absolute_difference_in_changes_between_members_as_percent_of_their_mean_size": 3.6}, "PBEsol against r²SCAN+rVV10": {"on_each_member's_sign": {"agree": 3, "disagree": 0}, "on_each_pair's_order": {"agree": 3, "disagree": 0}, "mean_difference": -0.0957, "mean_absolute_difference_as_percent_of_the_mean_size": 19.0, "mean_absolute_difference_in_changes_between_members_as_percent_of_their_mean_size": 16.6}, "LDA against r²SCAN+rVV10": {"on_each_member's_sign": {"agree": 3, "disagree": 0}, "on_each_pair's_order": {"agree": 3, "disagree": 0}, "mean_difference": -0.074, "mean_absolute_difference_as_percent_of_the_mean_size": 11.6, "mean_absolute_difference_in_changes_between_members_as_percent_of_their_mean_size": 1.8}, "one-shot HSE06 against r²SCAN+rVV10": {"on_each_member's_sign": {"agree": 3, "disagree": 0}, "on_each_pair's_order": {"agree": 3, "disagree": 0}, "mean_difference": -0.17, "mean_absolute_difference_as_percent_of_the_mean_size": 26.8, "mean_absolute_difference_in_changes_between_members_as_percent_of_their_mean_size": 15.1}}}, {"quantity": "the film's energy over the compound's usual crystal, against free HF and H2O at 0 K, in meV per cation", "methods_and_checks": ["Single points, in VASP unless another code is named, on r²SCAN+rVV10 structures that the learned potential PET-MAD searched, at 0 K with static nuclei. One-shot HSE06 is HSE06's energy and levels on r²SCAN+rVV10's orbitals, without self-consistency. It hasn't been checked against measurements. A search with twice the effort, from another seed, found a lower form, by over 0.02 J/m², in 3 of 34 films with an ending or moved ions that keep their phase. The largest gain was 0.09 J/m², or 8% of their mean surface energy. The records give the forms so found, but a film with no such start may have missed as much."], "members": [{"member": "n = 1", "note": "A film that we count as having left this phase is 0.02 J/m² lower in r²SCAN+rVV10.", "r²SCAN+rVV10": 215.6, "r²SCAN": 169.9, "PBEsol": 167.1, "LDA": 183.4, "one-shot HSE06": 166.7}, {"member": "n = 2", "note": "A film that we count as having left this phase is 0.08 J/m² lower in r²SCAN+rVV10.", "r²SCAN+rVV10": -30.0, "r²SCAN": -66.9, "PBEsol": -40.7, "LDA": -57.2, "one-shot HSE06": -44.5}, {"member": "n = 3", "note": "It was cut through a plane of cations, which left at least one face grooved or stepped, with its outer plane only partly filled. Its layers here are equal groups of cations in order of their heights as cut, and one may span two planes. It lies on another cut of the crystal than the one that breaks the fewest bonds, on which it ended higher or left its phase. Like films may lie on either cut, and a difference between them can be mainly due to that.", "r²SCAN+rVV10": -250.2, "r²SCAN": -279.2, "PBEsol": -221.3, "LDA": -274.1, "one-shot HSE06": -228.9}], "agreement": {"margin": 3.0, "all methods": {"on_each_member's_sign": {"agree": 3, "disagree": 0}, "on_each_pair's_order": {"agree": 3, "disagree": 0}}, "r²SCAN against r²SCAN+rVV10": {"on_each_member's_sign": {"agree": 3, "disagree": 0}, "on_each_pair's_order": {"agree": 3, "disagree": 0}, "mean_difference": -37.2, "mean_absolute_difference_as_percent_of_the_mean_size": 22.5, "mean_absolute_difference_in_changes_between_members_as_percent_of_their_mean_size": 3.6}, "PBEsol against r²SCAN+rVV10": {"on_each_member's_sign": {"agree": 3, "disagree": 0}, "on_each_pair's_order": {"agree": 3, "disagree": 0}, "mean_difference": -10.1, "mean_absolute_difference_as_percent_of_the_mean_size": 17.8, "mean_absolute_difference_in_changes_between_members_as_percent_of_their_mean_size": 16.6}, "LDA against r²SCAN+rVV10": {"on_each_member's_sign": {"agree": 3, "disagree": 0}, "on_each_pair's_order": {"agree": 3, "disagree": 0}, "mean_difference": -27.8, "mean_absolute_difference_as_percent_of_the_mean_size": 16.8, "mean_absolute_difference_in_changes_between_members_as_percent_of_their_mean_size": 1.8}, "one-shot HSE06 against r²SCAN+rVV10": {"on_each_member's_sign": {"agree": 3, "disagree": 0}, "on_each_pair's_order": {"agree": 3, "disagree": 0}, "mean_difference": -14.0, "mean_absolute_difference_as_percent_of_the_mean_size": 17.1, "mean_absolute_difference_in_changes_between_members_as_percent_of_their_mean_size": 15.1}}}, {"quantity": "the film's gap, in eV", "methods_and_checks": ["Single points, in VASP unless another code is named, on r²SCAN+rVV10 structures that the learned potential PET-MAD searched, at 0 K with static nuclei. One-shot HSE06 is HSE06's energy and levels on r²SCAN+rVV10's orbitals, without self-consistency. The crystals' ionisation energies in HSE06, one-shot or self-consistent, against 9 from photoemission on oxides and GaN: 7% off on average (our mark is 10%), and 3 are too large in size; the changes between them are 71% off (mark 50%), and 24 of 27 go the right way. This missed our marks. A search with twice the effort, from another seed, found a lower form, by over 0.02 J/m², in 3 of 34 films with an ending or moved ions that keep their phase. The largest gain was 0.09 J/m², or 8% of their mean surface energy. The records give the forms so found, but a film with no such start may have missed as much. One-shot gaps are wider than self-consistent ones by 10% in TiO2, 32% in CeO2, and within 5% of them in our other compounds that had both."], "members": [{"member": "n = 1", "note": "A film that we count as having left this phase is 0.02 J/m² lower in r²SCAN+rVV10.", "r²SCAN+rVV10": 4.58, "one-shot HSE06": 5.8}, {"member": "n = 2", "note": "A film that we count as having left this phase is 0.08 J/m² lower in r²SCAN+rVV10.", "r²SCAN+rVV10": 4.74, "one-shot HSE06": 5.97}, {"member": "n = 3", "note": "It was cut through a plane of cations, which left at least one face grooved or stepped, with its outer plane only partly filled. Its layers here are equal groups of cations in order of their heights as cut, and one may span two planes. It lies on another cut of the crystal than the one that breaks the fewest bonds, on which it ended higher or left its phase. Like films may lie on either cut, and a difference between them can be mainly due to that.", "r²SCAN+rVV10": 4.76, "one-shot HSE06": 6.0}], "agreement": {"margin": 0.05, "one-shot HSE06 against r²SCAN+rVV10": {"on_each_member's_sign": {"agree": 3, "disagree": 0}, "on_each_pair's_order": {"agree": 2, "disagree": 0, "too_close_to_tell": 1}, "mean_difference": 1.23, "mean_absolute_difference_as_percent_of_the_mean_size": 26.2, "mean_absolute_difference_in_changes_between_members_as_percent_of_their_mean_size": 11.1}}}, {"quantity": "the crystal's ionisation energy through the film's faces, as their mean, in eV", "methods_and_checks": ["Single points, in VASP unless another code is named, on r²SCAN+rVV10 structures that the learned potential PET-MAD searched, at 0 K with static nuclei. One-shot HSE06 is HSE06's energy and levels on r²SCAN+rVV10's orbitals, without self-consistency. The crystals' ionisation energies in HSE06, one-shot or self-consistent, against 9 from photoemission on oxides and GaN: 7% off on average (our mark is 10%), and 3 are too large in size; the changes between them are 71% off (mark 50%), and 24 of 27 go the right way. This missed our marks. A search with twice the effort, from another seed, found a lower form, by over 0.02 J/m², in 3 of 34 films with an ending or moved ions that keep their phase. The largest gain was 0.09 J/m², or 8% of their mean surface energy. The records give the forms so found, but a film with no such start may have missed as much. One-shot gaps are wider than self-consistent ones by 10% in TiO2, 32% in CeO2, and within 5% of them in our other compounds that had both."], "members": [{"member": "n = 1", "note": "A film that we count as having left this phase is 0.02 J/m² lower in r²SCAN+rVV10.", "r²SCAN+rVV10": 8.28, "one-shot HSE06": 9.0}, {"member": "n = 2", "note": "A film that we count as having left this phase is 0.08 J/m² lower in r²SCAN+rVV10.", "r²SCAN+rVV10": 9.82, "one-shot HSE06": 10.54}, {"member": "n = 3", "note": "It was cut through a plane of cations, which left at least one face grooved or stepped, with its outer plane only partly filled. Its layers here are equal groups of cations in order of their heights as cut, and one may span two planes. It lies on another cut of the crystal than the one that breaks the fewest bonds, on which it ended higher or left its phase. Like films may lie on either cut, and a difference between them can be mainly due to that.", "r²SCAN+rVV10": 9.54, "one-shot HSE06": 10.26}], "agreement": {"margin": 0.05, "one-shot HSE06 against r²SCAN+rVV10": {"on_each_member's_sign": {"agree": 3, "disagree": 0}, "on_each_pair's_order": {"agree": 3, "disagree": 0}, "mean_difference": 0.72, "mean_absolute_difference_as_percent_of_the_mean_size": 7.8, "mean_absolute_difference_in_changes_between_members_as_percent_of_their_mean_size": 0.0}}}, {"quantity": "the mean surface stress, in N/m", "methods_and_checks": ["Single points, in VASP unless another code is named, on r²SCAN+rVV10 structures that the learned potential PET-MAD searched, at 0 K with static nuclei. One-shot HSE06 is HSE06's energy and levels on r²SCAN+rVV10's orbitals, without self-consistency. It hasn't been checked against measurements. A search with twice the effort, from another seed, found a lower form, by over 0.02 J/m², in 3 of 34 films with an ending or moved ions that keep their phase. The largest gain was 0.09 J/m², or 8% of their mean surface energy. The records give the forms so found, but a film with no such start may have missed as much."], "members": [{"member": "n = 1", "note": "A film that we count as having left this phase is 0.02 J/m² lower in r²SCAN+rVV10.", "r²SCAN+rVV10": 0.61}, {"member": "n = 2", "note": "A film that we count as having left this phase is 0.08 J/m² lower in r²SCAN+rVV10.", "r²SCAN+rVV10": -0.01}, {"member": "n = 3", "note": "It was cut through a plane of cations, which left at least one face grooved or stepped, with its outer plane only partly filled. Its layers here are equal groups of cations in order of their heights as cut, and one may span two planes. It lies on another cut of the crystal than the one that breaks the fewest bonds, on which it ended higher or left its phase. Like films may lie on either cut, and a difference between them can be mainly due to that.", "r²SCAN+rVV10": 0.14}]}]}